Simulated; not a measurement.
{"property": "the formation energy and dipole of a step, from a vicinal face", "crystal": "NiAl, in the B2 structure", "terrace": "Al-ended (100)", "step": "the step along [011]", "vicinal_face": "(6 -1 1)", "PBEsol_sizes_ang": {"terraces' width": 12.15, "step's period": 4.05, "step's height": 2.86}, "series": ["The step along [011] on Al-ended NiAl(100), by the terraces' width", "The step along [011] between Al-ended (100) terraces, on the (6 -1 1) faces of B2 crystals, by the crystal"], "method": "Plane-wave PAW DFT in VASP 6.6.1, in r²SCAN+rVV10, PBEsol, RPBE and LDA, with the datasets Al and Ni (made for PBE), a cutoff of 400 eV and 0.3 eV of first-order Methfessel–Paxton smearing, from which the energies are extrapolated to none. In rVV10, b is 11.95. PBEsol relaxed the atoms, keeping their symmetry, until no force passed 0.009 eV/Å, with rough real-space projectors and 16 k-points in the whole zone. Each method's energy is a single point on that structure, stretched to the method's own bulk lattice, on 90 k-points in PBEsol and as dense a mesh in the others. Each slab's energy includes a small correction for the truncation of its Ewald sum. The runs have no spin. There is no spin–orbit, zero-point or thermal term. No reconstruction was tried, though some real faces and edges have one.", "definitions": "A vicinal face is a regular staircase of terraces and steps, each one layer high. The step's energy is the face's energy less that of its terraces, for each period or length of step, so it includes the steps' interaction at this spacing. The terraces' part is read from a straight line through the energies of relaxed flat slabs of 3 to 9 layers, whose single points have 1600 k-points, at as many Ni atoms for the area projected on the terrace. That fit, and the mean that gives the terrace's work function, weight the thicker slabs more. The edge can end at different rows of atoms, and 3 such endings are given, from the lowest in PBEsol up. Each is the one that lacks fewest neighbours for its composition, of those in which each of the layer's planes ends in a whole row. Compositions that are off by 1.5 atoms or more in each period weren't tried, nor edges with a singly bonded atom. No edge with partly filled rows or swapped atoms was tried. An edge with more or less Al has an energy that depends on the chemical potentials. It's given midway between the limits that the pure elements set at 0 K, and at each limit, though other compounds may narrow that range. This terrace's planes have each element in turn, and a layer is one of each. Its surface energy is given at the midway potentials too, where its other ending may be the lower. The dipole is the fall in the work function from the flat terrace's, times the face's area for each period of step and the vacuum's permittivity, and is positive with its positive end outward. Each slab was cut from the bulk crystal with a centre of inversion, so that its two faces are alike, and no atom is held. Lengths are in Å, and atoms are listed from the outermost in. Neighbours are those within 2.98 Å as cut. An atom's move and the mean change in its distances to them are from the slab as cut. Its d centre is the mean energy of its filled d states, relative to the Fermi level.", "known_errors": "This method missed our check against 13 measured step energies, some of which are free energies at high temperature. r²SCAN+rVV10's median error was 17% (PBEsol 11%, LDA 14%, RPBE 41%), within our mark of 20%, but only 61% of clearly different pairs came in the right order, where we asked for 80%. Its eight values on Cu, Ag, Pt and Pb were all within 20%, and two on TiN(100) within 31%. On Nb(110) it was five times the measured value, whose surface probably held oxygen. Its dipoles were 28% under the measured one on Cu(111), and 76% under on Pt(111). In PBEsol tests, steps' energies on Cu(111), Cu(100), Ru(0001), Mo(110) and Ir(111) stayed within ±1.5% in slabs 16 to 24 Å thick. Al's were up to 17% higher at 18 Å than at 24 Å with a denser k-mesh and wider smearing, and their dipoles were up to 3.5 times as large, or of the other sign. From 24 to 36 Å, four of Al's then stayed within ±3%, though their dipoles still moved by 10 to 28%. One on Ir(110) varied by ±9% from 18 to 30 Å, one on Pb(100) by ±10% from 18 to 24 Å, and one on Pb(111) by ±13% from 18 to 36 Å. On wide terraces of Cu and Ag, a k-mesh 1.7 times as dense each way moved them by 1 to 3%. Relaxing in each method moved those on Cu, Ru, Mo and TiN(100) by at most 0.5%. None of 13 steps found a lower structure when shaken in a cell twice as long.", "endings": [{"ending": "the first, in which the atom with fewest neighbours is Al, with 7, and each period has 1 fewer Al atom than the crystal and its terraces would have", "step_energy_meV_per_period": {"r²SCAN+rVV10": 442, "PBEsol": 371, "RPBE": 136, "LDA": 416}, "step_energy_meV_per_ang": {"r²SCAN+rVV10": 109.4, "PBEsol": 91.6, "RPBE": 33.0, "LDA": 103.6}, "agreement": "The methods agree on its sign, and their range is 90% of their mean.", "step_energy_at_the_Ni-rich_limit_meV_per_period": {"r²SCAN+rVV10": -247, "PBEsol": -309, "RPBE": -508, "LDA": -294}, "step_energy_at_the_Al-rich_limit_meV_per_period": {"r²SCAN+rVV10": 1131, "PBEsol": 1050, "RPBE": 780, "LDA": 1126}, "changes_in_PBEsol's_energy_per_period_in_numerical_checks": {"a slab about 13 Å thick in place of 18": "-13 meV (3%)", "a k-mesh about 1.25 times as coarse each way": "+3 meV (1%)", "the two flat slabs of the nearest thicknesses in place of the line through all": "+0 meV (0%)"}, "trial_with_spin": "In r²SCAN+rVV10, on the relaxation's k-mesh and begun with 1 μB on each transition-metal atom, the thinner slab kept no moment over 0.05 μB.", "vicinal_face's_surface_energy_J_per_m2": {"r²SCAN+rVV10": 2.442, "PBEsol": 2.236, "RPBE": 1.882, "LDA": 2.302}, "vicinal_face's_work_function_eV": {"r²SCAN+rVV10": 4.21, "PBEsol": 4.17, "RPBE": 4.04, "LDA": 4.31}, "step_dipole_debye_per_period": {"r²SCAN+rVV10": -0.197, "PBEsol": -0.181, "RPBE": -0.185, "LDA": -0.195}, "change_in_PBEsol's_dipole_on_the_thinner_slab": "+0.009 debye (5%)", "in_PBEsol": {"missing_neighbours_per_period_beyond_the_terraces'": 4.0, "fall_in_the_step's_energy_by_relaxation_meV_per_period": 194, "slab": {"face": "(6 -1 1)", "atoms": {"Al": 40, "Ni": 36}, "thickness_in_the_terrace's_layers": 6.0, "cell_ang": [[4.049, 0.0, 0.0], [0.0, 12.479, 0.0], [0.0, 0.0, 30.1]], "upper_face's_atoms_that_lack_neighbours": ["Al at 1.01 7.25 23.99; 7 neighbours; moved by +0.00 +0.03 -0.12; bonds -2.3%", "Al at 3.04 5.30 23.58; 9 neighbours; moved by +0.00 +0.04 -0.06; bonds -1.0%", "Al at 1.01 3.31 23.12; 9 neighbours; moved by +0.00 +0.03 -0.06; bonds -1.0%", "Ni at 1.01 9.41 23.01; 8 neighbours; moved by +0.00 -0.11 -0.17; bonds -4.2%; d centre -1.89 eV", "Ni at 3.04 7.57 22.73; 12 neighbours; moved by +0.00 +0.01 +0.02; bonds -0.7%; d centre -2.31 eV", "Al at 3.04 1.31 22.67; 9 neighbours; moved by +0.00 -0.01 -0.04; bonds -1.0%", "Al at 1.01 11.77 22.32; 10 neighbours; moved by +0.00 -0.05 +0.07; bonds +0.1%", "Ni at 1.01 5.57 22.23; 13 neighbours; moved by +0.00 -0.01 -0.02; bonds -0.3%; d centre -2.43 eV", "Al at 3.04 9.88 21.89; 12 neighbours; moved by +0.00 +0.03 +0.11; bonds +0.1%", "Ni at 3.04 3.59 21.84; 13 neighbours; moved by +0.00 -0.02 +0.05; bonds +0.1%; d centre -2.42 eV", "Ni at 1.01 1.59 21.40; 13 neighbours; moved by +0.00 -0.05 +0.08; bonds +0.2%; d centre -2.42 eV", "Ni at 3.04 12.16 20.88; 13 neighbours; moved by +0.00 +0.01 +0.02; bonds +0.0%; d centre -2.35 eV"]}}}, {"ending": "the second, in which the atom with fewest neighbours is Al, with 6, and each period has no excess of either element", "step_energy_meV_per_period": {"r²SCAN+rVV10": 452, "PBEsol": 419, "RPBE": 324, "LDA": 410}, "step_energy_meV_per_ang": {"r²SCAN+rVV10": 111.8, "PBEsol": 103.5, "RPBE": 78.5, "LDA": 102.1}, "agreement": "The methods agree on its sign, and their range is 32% of their mean.", "changes_in_PBEsol's_energy_per_period_in_numerical_checks": {"a slab about 13 Å thick in place of 18": "-21 meV (5%)", "a k-mesh about 1.25 times as coarse each way": "+1 meV (0%)", "the two flat slabs of the nearest thicknesses in place of the line through all": "-1 meV (0%)"}, "trial_with_spin": "In r²SCAN+rVV10, on the relaxation's k-mesh and begun with 1 μB on each transition-metal atom, the thinner slab kept no moment over 0.05 μB.", "vicinal_face's_surface_energy_J_per_m2": {"r²SCAN+rVV10": 2.445, "PBEsol": 2.251, "RPBE": 1.939, "LDA": 2.3}, "vicinal_face's_work_function_eV": {"r²SCAN+rVV10": 4.02, "PBEsol": 3.99, "RPBE": 3.89, "LDA": 4.11}, "step_dipole_debye_per_period": {"r²SCAN+rVV10": 0.06, "PBEsol": 0.067, "RPBE": 0.02, "LDA": 0.07}, "change_in_PBEsol's_dipole_on_the_thinner_slab": "-0.009 debye (14%)", "in_PBEsol": {"missing_neighbours_per_period_beyond_the_terraces'": 6.0, "fall_in_the_step's_energy_by_relaxation_meV_per_period": 163, "slab": {"face": "(6 -1 1)", "atoms": {"Al": 41, "Ni": 35}, "thickness_in_the_terrace's_layers": 5.8, "cell_ang": [[4.049, 0.0, 0.0], [0.0, 12.479, 0.0], [0.0, 0.0, 30.6]], "upper_face's_atoms_that_lack_neighbours": ["Al at 0.00 8.48 24.37; 6 neighbours; moved by +0.00 +0.27 -0.22; bonds -0.9%", "Al at 2.02 6.24 24.05; 9 neighbours; moved by +0.00 +0.00 -0.07; bonds -0.1%", "Al at 0.00 4.32 23.61; 9 neighbours; moved by +0.00 +0.05 -0.05; bonds -1.0%", "Ni at 2.02 8.46 23.19; 10 neighbours; moved by +0.00 -0.08 -0.01; bonds -1.9%; d centre -2.55 eV", "Al at 2.02 2.32 23.15; 9 neighbours; moved by +0.00 +0.02 -0.04; bonds -1.0%", "Ni at 0.00 6.60 22.73; 13 neighbours; moved by +0.00 +0.03 +0.00; bonds -0.2%; d centre -2.43 eV", "Al at 0.00 0.31 22.72; 9 neighbours; moved by +0.00 -0.02 -0.01; bonds -0.9%", "Al at 2.02 10.74 22.40; 10 neighbours; moved by +0.00 -0.09 +0.13; bonds +0.9%", "Ni at 2.02 4.57 22.27; 13 neighbours; moved by +0.00 -0.03 +0.01; bonds -0.1%; d centre -2.41 eV", "Ni at 0.00 2.60 21.88; 13 neighbours; moved by +0.00 -0.03 +0.08; bonds +0.2%; d centre -2.44 eV", "Al at 0.00 8.86 21.74; 13 neighbours; moved by +0.00 -0.01 -0.06; bonds -0.9%", "Ni at 2.02 0.58 21.46; 13 neighbours; moved by +0.00 -0.08 +0.12; bonds +0.5%; d centre -2.43 eV", "Ni at 0.00 11.17 20.92; 13 neighbours; moved by +0.00 +0.00 +0.04; bonds +0.1%; d centre -2.35 eV"]}}}, {"ending": "the third, in which the atom with fewest neighbours is Al, with 4, and each period has 1 more Al atom than the crystal and its terraces would have", "step_energy_meV_per_period": {"r²SCAN+rVV10": 1330, "PBEsol": 1282, "RPBE": 1151, "LDA": 1279}, "step_energy_meV_per_ang": {"r²SCAN+rVV10": 329.1, "PBEsol": 316.7, "RPBE": 279.2, "LDA": 318.7}, "agreement": "The methods agree on its sign, and their range is 14% of their mean.", "step_energy_at_the_Ni-rich_limit_meV_per_period": {"r²SCAN+rVV10": 2019, "PBEsol": 1961, "RPBE": 1795, "LDA": 1988}, "step_energy_at_the_Al-rich_limit_meV_per_period": {"r²SCAN+rVV10": 641, "PBEsol": 603, "RPBE": 507, "LDA": 569}, "changes_in_PBEsol's_energy_per_period_in_numerical_checks": {"a slab about 13 Å thick in place of 18": "-8 meV (1%)", "a k-mesh about 1.25 times as coarse each way": "+2 meV (0%)", "the two flat slabs of the nearest thicknesses in place of the line through all": "-1 meV (0%)"}, "trial_with_spin": "In r²SCAN+rVV10, on the relaxation's k-mesh and begun with 1 μB on each transition-metal atom, the thinner slab kept up to 0.09 μB on an atom, and changed in energy by -15 meV for each period of step, with its terrace and all that lies beneath.", "vicinal_face's_surface_energy_J_per_m2": {"r²SCAN+rVV10": 2.724, "PBEsol": 2.524, "RPBE": 2.192, "LDA": 2.58}, "vicinal_face's_work_function_eV": {"r²SCAN+rVV10": 4.23, "PBEsol": 4.19, "RPBE": 4.09, "LDA": 4.3}, "step_dipole_debye_per_period": {"r²SCAN+rVV10": -0.228, "PBEsol": -0.2, "RPBE": -0.25, "LDA": -0.189}, "change_in_PBEsol's_dipole_on_the_thinner_slab": "+0.063 debye (32%)", "in_PBEsol": {"missing_neighbours_per_period_beyond_the_terraces'": 12.0, "fall_in_the_step's_energy_by_relaxation_meV_per_period": 137, "slab": {"face": "(6 -1 1)", "atoms": {"Al": 42, "Ni": 34}, "thickness_in_the_terrace's_layers": 5.7, "cell_ang": [[4.049, 0.0, 0.0], [0.0, 12.479, 0.0], [0.0, 0.0, 31.0]], "upper_face's_atoms_that_lack_neighbours": ["Al at 3.04 9.37 24.80; 4 neighbours; moved by +0.00 +0.17 -0.22; bonds -3.7%", "Al at 1.01 7.54 24.44; 8 neighbours; moved by +0.00 +0.31 -0.11; bonds -0.3%", "Al at 3.04 5.29 24.03; 9 neighbours; moved by +0.00 +0.03 -0.06; bonds +0.0%", "Al at 1.01 3.35 23.58; 9 neighbours; moved by +0.00 +0.06 -0.04; bonds -0.9%", "Al at 3.04 1.30 23.16; 9 neighbours; moved by +0.00 -0.01 +0.00; bonds -0.4%", "Ni at 3.04 7.52 23.13; 11 neighbours; moved by +0.00 -0.04 -0.03; bonds -1.2%; d centre -2.54 eV", "Al at 1.01 11.67 22.79; 9 neighbours; moved by +0.00 -0.15 +0.09; bonds +0.9%", "Ni at 1.01 5.66 22.78; 13 neighbours; moved by +0.00 +0.08 +0.08; bonds +0.4%; d centre -2.42 eV", "Ni at 3.04 3.59 22.28; 13 neighbours; moved by +0.00 -0.02 +0.04; bonds +0.4%; d centre -2.40 eV", "Al at 3.04 9.81 22.19; 11 neighbours; moved by +0.00 -0.05 -0.04; bonds -1.5%", "Ni at 1.01 1.53 21.95; 13 neighbours; moved by +0.00 -0.12 +0.19; bonds +1.0%; d centre -2.43 eV", "Al at 1.01 7.90 21.72; 13 neighbours; moved by +0.00 +0.02 -0.05; bonds -0.4%", "Ni at 3.04 12.12 21.37; 13 neighbours; moved by +0.00 -0.03 +0.07; bonds +0.1%; d centre -2.38 eV", "Ni at 1.01 10.20 20.82; 13 neighbours; moved by +0.00 +0.02 -0.02; bonds -0.3%; d centre -2.39 eV"]}}}], "terrace's_surface_energy_J_per_m2": {"r²SCAN+rVV10": 2.364, "PBEsol": 2.176, "RPBE": 1.891, "LDA": 2.227}, "terrace's_work_function_eV": {"r²SCAN+rVV10": 4.06, "PBEsol": 4.04, "RPBE": 3.91, "LDA": 4.16}, "crystal's_formation_energy_eV_per_formula_unit": {"r²SCAN+rVV10": -1.38, "PBEsol": -1.36, "RPBE": -1.29, "LDA": -1.42}, "bulk_lattices_ang": {"r²SCAN+rVV10": {"a": 2.857}, "PBEsol": {"a": 2.863}, "RPBE": {"a": 2.916}, "LDA": {"a": 2.837}}, "doubts": ["Some of these results are doubtful; see the notes after them."], "notes_on_the_results": {"doubts": ["Of the third ending: In r²SCAN+rVV10, spin lowers the thinner slab by 15 meV for each period of step, so that method's values, which are without spin, aren't of its lowest state. The other methods weren't tried with spin. The thinner slab moves PBEsol's dipole of -0.200 debye by 0.063, so the dipoles are only rough."]}, "run_times": ["r²SCAN+rVV10 fit of a bulk lattice, in VASP, 3 runs (1 to 2 atoms): 113 to 470 s each on 16 vCPUs (AMD EPYC).", "PBEsol fit of a bulk lattice, in VASP, 3 runs (1 to 2 atoms): 15 to 123 s each on 16 vCPUs (AMD EPYC).", "RPBE fit of a bulk lattice, in VASP, 3 runs (1 to 2 atoms): 18 to 62 s each on 16 vCPUs (AMD EPYC, Intel Xeon).", "LDA fit of a bulk lattice, in VASP, 3 runs (1 to 2 atoms): 18 to 122 s each on 16 vCPUs (AMD EPYC).", "PBEsol relaxation of a slab, in VASP, 6 runs (54 to 76 atoms): 543 to 1,729 s each on 32 vCPUs (AMD EPYC, Intel Xeon).", "r²SCAN+rVV10 single point of a slab, in VASP, 7 runs (54 to 76 atoms): 401 to 7,156 s each on 32 vCPUs (AMD EPYC, Intel Xeon).", "PBEsol relaxation of a slab, in VASP, 7 runs (7 to 19 atoms): 84 to 650 s each on 16 vCPUs (AMD EPYC, Intel Xeon).", "r²SCAN+rVV10 single point of a slab, in VASP, 7 runs (7 to 19 atoms): 355 to 1,929 s each on 16 vCPUs (AMD EPYC, Intel Xeon).", "PBEsol single point of a slab, in VASP, 9 runs (54 to 76 atoms): 1,132 to 3,035 s each on 32 vCPUs (AMD EPYC, Intel Xeon).", "PBEsol single point of a slab, in VASP, 7 runs (7 to 19 atoms): 94 to 807 s each on 16 vCPUs (AMD EPYC).", "RPBE single point of a slab, in VASP, 3 runs (76 atoms): 2,365 to 2,908 s each on 32 vCPUs (AMD EPYC).", "RPBE single point of a slab, in VASP, 7 runs (7 to 19 atoms): 76 to 851 s each on 16 vCPUs (AMD EPYC).", "LDA single point of a slab, in VASP, 3 runs (76 atoms): 2,284 to 2,484 s each on 32 vCPUs (AMD EPYC, Intel Xeon).", "LDA single point of a slab, in VASP, 7 runs (7 to 19 atoms): 82 to 6,481 s each on 16 vCPUs (AMD EPYC)."]}